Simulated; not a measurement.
{"material": "amorphous SiO₂/largely crystalline HfO₂ with an oxide layer of 50% Gd and 50% Sm", "family": "dipole layers between amorphous silica and largely crystalline hafnia", "design": {"dopant": "Sm", "codopant": "Gd", "share": 50}, "added_cations_1e14_per_cm2": {"Gd": 3.63, "Sm": 3.63}, "method": "Learned potentials made this structure. NEP89 quenched the two films, and PET-MAD relaxed them, and then, with every mass set to 25 u, melted the middle of the stack at 5000 K, held it at 3200 K for 4.5 ps, cooled it to 1400 K in 9 ps and then to 100 K, and relaxed it. r²SCAN in VASP at 420 eV (PAW, Γ point, dipole correction) then relaxed it for up to 12 steps, towards 0.12 eV/Å. Atoms tagged 0 stayed where the potentials put them, and those tagged 2 moved as one body. A threshold shift is the vacuum step of a blank, which is the same stack with a layer of HfO₂, less this stack's. The learned potential is poor for open 4f shells, so it melted Y in place of Gd, and only the DFT relaxation tells the two apart. There Gd is trivalent, with its 4f electrons held in the core, so their levels are left out of the gap. The learned potential is poor for open 4f shells, so it melted Y in place of Sm, and only the DFT relaxation tells the two apart. There Sm is trivalent, with its 4f electrons held in the core, so their levels are left out of the gap. Our DFT code has no PAW file of Eu, Gd or Yb with 4f in the core, so VASP calculated these cells. The undoped ones are our DFT code's.", "check_against_measurements": "This method missed its check: for six elements, differences between mean shifts were 0.32 V off, where 0.25 was allowed and predicting no change gives 0.44. That supports a large change's direction, and not its size. The other quantities are unchecked. Measured with Gd alone, in other stacks: about −0.35 V from a cap of unknown dose, though +0.11 V without the gate's silicon overlayer (Caraveo-Frescas et al., Applied Physics Letters, 2012). No measured shift was compared for Sm.", "limits": "There is no silicon channel, gate metal or fixed charge, and the layer was put at the interface by hand. The potentials have no explicit long-range electrostatics. PET-MAD's energies favour large dipoles more than r²SCAN's do, so it probably exaggerates differences between layers. The slab's free faces can set its gap. The melt's height is fixed by an assumed volume for each oxide, which the added thickness mostly repeats.", "note": "This is one small glass. Its step scatters from glass to glass by 0.6 to 1.2 V, depending on the layer, so only the mean of many is a prediction. A state's shares are of its weight inside VASP's PAW spheres, and another division would give other shares.", "caution": "Some of these results are doubtful; see the notes after them.", "zero_of_the_shifts": "The blank only adds HfO₂ to HfO₂, which should shift nothing, yet its vacuum step lies 0.26 ± 0.05 V from that of the stack with no layer, for an unknown cause. So the zero of these shifts is unsure by about that much, and those from the blank were mostly more negative than the measured ones.", "threshold_shift_of_all_cells_V": {"mean": -0.564, "standard_error": 0.083, "cells": 127, "mean_from_the_stack_with_no_layer": -0.296}, "r2SCAN": {"vacuum_step_hafnia_less_silica_eV": -1.657, "slab_gap_eV": 4.033, "highest_filled_state_shares": {"Si": 0.0, "O": 0.94, "Hf": 0.01, "Gd": 0.04, "Sm": 0.01}, "lowest_empty_state_shares": {"Si": 0.0, "O": 0.14, "Hf": 0.86, "Gd": 0.0, "Sm": 0.0}, "threshold_shift_V": 0.264, "largest_force_left_eV_per_angstrom": 0.302, "dopants": {"Gd": {"effective_coordination_number": 5.61, "oxygen_bond_angstrom": 2.295, "share_of_its_oxygens_on_Si": 0.35, "share_of_its_oxygens_on_Hf": 0.7}, "Sm": {"effective_coordination_number": 4.55, "oxygen_bond_angstrom": 2.284, "share_of_its_oxygens_on_Si": 0.61, "share_of_its_oxygens_on_Hf": 0.44}}, "Si_O_Si_bridges": 41, "oxygens_on_one_Si": 14, "O_O_bonds": 0}, "structure_from_the_learned_potentials": {"cell_angstrom": [10.5, 10.5, 29.0], "elements": "Si O O O O O O O O O Si Si O Si O O O O O Si O O Si Si Si O O Si O O O O O Si Si Si Si O O O Si O Si O O Si O Si O O O O O O O Si Si O O Si O Si Si O O Si O O O O O Si Hf Hf O Hf Hf O O O Hf O Hf O O O O O O O O O O O Hf Hf O O O O O O O O O O O Hf O O O Hf O Hf Hf O Hf O O Hf O Hf Hf O O Hf O O Hf O O Hf Hf O Hf O O O Hf O Hf O O Hf O Gd Gd O O O O Sm O Gd O O Sm O Gd O Sm O Sm O", "tags": "01001000000011111010000110011010001111010101011010101011001001100001111011121212221222222221112211222112122112121211121212221112211121211112122111111111111111111111", "positions_angstrom": [[1.001, 0.464, 6.071], [0.767, 9.57, 10.019], [0.733, 9.462, 5.444], [10.414, 1.648, 5.729], [5.356, 7.824, 11.906], [9.079, 9.995, 8.408], [3.467, 5.588, 7.283], [7.79, 6.24, 5.083], [2.524, 7.428, 5.458], [0.857, 7.606, 7.395], [3.625, 1.691, 6.534], [9.263, 5.832, 5.665], [10.495, 2.334, 11.94], [5.64, 8.531, 10.516], [8.108, 8.926, 13.416], [8.739, 0.292, 11.468], [9.433, 8.043, 11.288], [1.061, 4.887, 7.632], [2.124, 0.361, 11.934], [0.24, 6.236, 8.025], [2.949, 3.075, 7.021], [9.174, 3.035, 7.762], [0.988, 7.881, 5.793], [0.22, 7.025, 11.16], [3.866, 3.238, 10.536], [4.939, 6.402, 5.134], [7.831, 2.153, 5.704], [1.61, 1.882, 12.354], [0.282, 6.496, 9.62], [4.55, 7.909, 7.215], [0.094, 9.735, 12.756], [6.599, 3.22, 7.762], [0.977, 0.293, 7.676], [2.572, 4.368, 7.895], [9.383, 1.664, 10.863], [0.048, 0.01, 8.923], [2.642, 5.193, 15.422], [7.178, 9.045, 10.249], [10.41, 6.859, 5.073], [6.773, 8.739, 16.499], [3.802, 6.824, 6.25], [8.159, 2.432, 10.125], [9.294, 2.764, 6.139], [7.715, 4.782, 9.539], [5.089, 1.95, 5.867], [7.393, 4.254, 14.426], [2.982, 4.029, 9.4], [7.906, 3.385, 8.739], [0.063, 5.798, 12.135], [3.947, 0.714, 7.768], [6.305, 3.126, 14.134], [9.305, 6.053, 7.289], [10.433, 1.417, 9.664], [6.349, 5.993, 7.244], [4.639, 1.889, 9.955], [9.076, 9.362, 12.255], [7.565, 9.588, 8.738], [6.233, 4.165, 5.308], [2.527, 5.758, 13.921], [6.339, 5.727, 5.638], [6.504, 0.295, 8.513], [4.947, 0.573, 9.046], [1.21, 9.556, 11.592], [2.498, 0.951, 5.623], [7.126, 8.416, 7.719], [6.422, 2.822, 6.175], [9.533, 4.225, 5.413], [1.065, 4.68, 15.744], [5.62, 7.162, 9.54], [3.569, 8.795, 15.099], [4.655, 9.712, 9.964], [5.906, 7.376, 7.95], [1.745, 2.97, 19.784], [9.002, 3.008, 19.793], [7.1, 4.55, 16.074], [8.779, 7.064, 23.499], [5.26, 8.116, 19.766], [1.776, 8.319, 21.914], [3.548, 9.526, 20.273], [1.779, 0.344, 22.109], [3.528, 9.731, 22.398], [5.278, 8.319, 21.916], [3.544, 0.439, 18.522], [0.031, 5.915, 23.922], [3.528, 3.108, 23.869], [8.778, 5.592, 22.112], [0.028, 8.354, 23.871], [5.277, 3.068, 21.913], [7.024, 3.107, 23.868], [7.028, 8.357, 23.874], [3.53, 0.668, 23.923], [9.44, 6.51, 16.069], [3.524, 7.006, 19.973], [8.852, 9.484, 18.186], [3.529, 4.479, 22.398], [0.028, 9.729, 22.4], [3.218, 6.262, 16.507], [9.176, 4.052, 17.973], [0.029, 3.106, 23.867], [7.027, 0.667, 23.927], [1.779, 3.069, 21.913], [6.947, 9.522, 20.089], [0.076, 4.219, 20.303], [3.529, 5.917, 23.925], [5.179, 6.75, 18.077], [8.778, 8.319, 21.916], [5.28, 0.343, 22.108], [10.492, 0.335, 18.447], [3.476, 1.798, 20.044], [5.277, 5.593, 22.109], [0.004, 9.202, 20.217], [7.028, 9.73, 22.402], [1.803, 9.633, 18.297], [1.78, 7.064, 23.496], [5.166, 2.939, 19.795], [0.05, 1.656, 20.019], [6.965, 10.406, 17.862], [8.777, 0.343, 22.113], [8.48, 1.477, 18.555], [5.279, 1.814, 23.496], [6.927, 6.976, 19.939], [8.778, 1.815, 23.498], [5.278, 7.064, 23.498], [7.027, 5.918, 23.922], [3.5, 4.307, 20.249], [4.822, 8.006, 16.369], [1.766, 1.574, 18.284], [0.029, 0.667, 23.923], [1.78, 1.816, 23.496], [5.055, 4.099, 18.145], [9.142, 6.584, 18.78], [1.867, 8.286, 19.767], [7.027, 4.48, 22.398], [6.958, 1.223, 16.383], [0.029, 4.48, 22.397], [1.536, 2.349, 13.895], [7.085, 3.927, 20.081], [5.625, 1.289, 18.798], [8.612, 8.22, 19.773], [1.781, 5.594, 22.106], [10.452, 5.684, 17.509], [3.524, 8.358, 23.868], [8.778, 3.068, 21.914], [3.382, 5.579, 18.522], [5.523, 7.016, 14.808], [1.919, 2.322, 16.202], [3.787, 7.514, 13.478], [8.947, 3.636, 14.483], [3.48, 3.825, 15.562], [4.942, 4.254, 11.136], [2.69, 2.82, 11.598], [0.32, 4.357, 13.612], [1.629, 7.949, 11.672], [7.09, 5.461, 18.286], [1.873, 4.181, 18.133], [3.786, 1.295, 16.691], [6.597, 5.508, 11.197], [7.442, 5.521, 13.388], [5.34, 2.806, 16.079], [4.947, 9.383, 18.095], [8.708, 2.459, 16.417], [1.437, 6.733, 18.543], [7.737, 7.443, 14.902], [10.427, 1.208, 16.597]]}, "structure_after_r2SCAN": {"cell_angstrom": [10.5, 10.5, 29.0], "elements": "Si O O O O O O O O O Si Si O Si O O O O O Si O O Si Si Si O O Si O O O O O Si Si Si Si O O O Si O Si O O Si O Si O O O O O O O Si Si O O Si O Si Si O O Si O O O O O Si Hf Hf O Hf Hf O O O Hf O Hf O O O O O O O O O O O Hf Hf O O O O O O O O O O O Hf O O O Hf O Hf Hf O Hf O O Hf O Hf Hf O O Hf O O Hf O O Hf Hf O Hf O O O Hf O Hf O O Hf O Gd Gd O O O O Sm O Gd O O Sm O Gd O Sm O Sm O", "tags": "01001000000011111010000110011010001111010101011010101011001001100001111011121212221222222221112211222112122112121211121212221112211121211112122111111111111111111111", "positions_angstrom": [[1.001, 0.464, 6.071], [0.777, 9.516, 9.974], [0.733, 9.462, 5.444], [10.414, 1.648, 5.729], [5.294, 7.826, 11.892], [9.079, 9.995, 8.408], [3.467, 5.588, 7.283], [7.79, 6.24, 5.083], [2.524, 7.428, 5.458], [0.857, 7.606, 7.395], [3.625, 1.691, 6.534], [9.263, 5.832, 5.665], [10.411, 2.361, 11.869], [5.602, 8.542, 10.514], [8.047, 8.79, 13.332], [8.669, 0.289, 11.465], [9.377, 8.083, 11.147], [1.061, 4.887, 7.632], [2.032, 0.337, 11.878], [0.24, 6.236, 8.025], [2.949, 3.075, 7.021], [9.174, 3.035, 7.762], [0.988, 7.881, 5.793], [0.123, 7.018, 11.125], [3.8, 3.209, 10.546], [4.939, 6.402, 5.134], [7.831, 2.153, 5.704], [1.507, 1.855, 12.301], [0.283, 6.46, 9.617], [4.55, 7.909, 7.215], [0.013, 9.679, 12.712], [6.599, 3.22, 7.762], [0.977, 0.293, 7.676], [2.572, 4.368, 7.895], [9.317, 1.646, 10.835], [0.051, -0.019, 8.911], [2.576, 4.75, 15.246], [7.143, 9.049, 10.248], [10.41, 6.859, 5.073], [6.666, 8.125, 16.465], [3.802, 6.824, 6.25], [8.098, 2.411, 10.098], [9.294, 2.764, 6.139], [7.774, 4.799, 9.499], [5.089, 1.95, 5.867], [7.207, 3.821, 14.289], [2.938, 4.015, 9.406], [7.906, 3.385, 8.739], [-0.19, 5.852, 12.13], [3.947, 0.714, 7.768], [6.09, 2.742, 13.937], [9.305, 6.053, 7.289], [10.395, 1.372, 9.669], [6.349, 5.993, 7.244], [4.604, 1.89, 9.957], [8.991, 9.328, 12.188], [7.565, 9.588, 8.738], [6.233, 4.165, 5.308], [2.376, 5.418, 13.801], [6.339, 5.727, 5.638], [6.504, 0.295, 8.513], [4.942, 0.578, 9.046], [1.152, 9.511, 11.562], [2.498, 0.951, 5.623], [7.126, 8.416, 7.719], [6.422, 2.822, 6.175], [9.533, 4.225, 5.413], [1.033, 4.266, 15.698], [5.596, 7.175, 9.529], [3.454, 8.356, 15.03], [4.626, 9.719, 9.948], [5.906, 7.376, 7.95], [1.57, 2.413, 19.594], [8.831, 2.46, 19.555], [6.912, 4.087, 15.92], [8.611, 6.524, 23.266], [5.1, 7.586, 19.565], [1.607, 7.778, 21.682], [3.376, 8.991, 20.058], [1.61, -0.197, 21.876], [3.36, 9.19, 22.166], [5.11, 7.778, 21.684], [3.373, -0.096, 18.322], [-0.137, 5.374, 23.69], [3.36, 2.567, 23.637], [8.61, 5.051, 21.88], [-0.14, 7.814, 23.638], [5.108, 2.528, 21.68], [6.856, 2.566, 23.636], [6.859, 7.816, 23.641], [3.361, 0.127, 23.69], [9.438, 5.824, 15.7], [3.367, 6.48, 19.783], [8.701, 8.963, 18.006], [3.36, 3.939, 22.165], [-0.14, 9.189, 22.168], [3.166, 5.787, 16.357], [9.089, 3.465, 17.725], [-0.14, 2.566, 23.635], [6.859, 0.127, 23.695], [1.61, 2.529, 21.68], [6.787, 8.991, 19.88], [-0.098, 3.68, 20.08], [3.361, 5.376, 23.693], [5.028, 6.218, 17.946], [8.609, 7.778, 21.684], [5.112, -0.197, 21.876], [10.36, -0.246, 18.265], [3.317, 1.272, 19.838], [5.109, 5.053, 21.877], [-0.151, 8.644, 19.999], [6.859, 9.189, 22.17], [1.648, 9.064, 18.089], [1.611, 6.523, 23.264], [4.987, 2.41, 19.582], [-0.145, 1.117, 19.805], [6.796, 9.871, 17.723], [8.609, -0.198, 21.881], [8.25, 0.932, 18.357], [5.11, 1.274, 23.264], [6.786, 6.47, 19.762], [8.61, 1.274, 23.265], [5.109, 6.524, 23.266], [6.858, 5.377, 23.69], [3.34, 3.778, 20.052], [4.692, 7.45, 16.214], [1.596, 0.996, 18.145], [-0.14, 0.126, 23.691], [1.611, 1.276, 23.264], [4.866, 3.573, 17.952], [8.969, 6.097, 18.455], [1.716, 7.731, 19.554], [6.858, 3.94, 22.165], [6.752, 0.544, 16.142], [-0.139, 3.94, 22.165], [1.332, 2.186, 13.852], [6.917, 3.376, 19.86], [5.442, 0.78, 18.568], [8.451, 7.681, 19.547], [1.613, 5.054, 21.874], [10.332, 5.108, 17.317], [3.356, 7.817, 23.636], [8.609, 2.528, 21.682], [3.238, 5.046, 18.352], [5.395, 6.619, 14.577], [1.745, 1.902, 16.072], [3.606, 7.209, 13.293], [8.709, 3.114, 14.279], [3.398, 3.378, 15.356], [4.85, 4.251, 11.157], [2.62, 2.785, 11.594], [-0.022, 4.338, 13.645], [1.547, 7.888, 11.671], [6.93, 4.933, 18.086], [1.753, 3.602, 17.963], [3.583, 0.785, 16.511], [6.571, 5.491, 11.165], [7.423, 5.138, 13.329], [5.183, 2.253, 15.895], [4.777, 8.858, 17.905], [8.562, 1.778, 16.1], [1.296, 6.157, 18.358], [7.71, 7.108, 14.733], [10.314, 0.559, 16.445]]}, "notes_on_the_results": {"known_limit": "Where our DFT code holds a lanthanide's 4f shell in the core, it uses pslibrary's PAW files with an added f projector. That projector was set by agreement with VASP, so a repeat in VASP isn't wholly independent. "}, "run_times": ["melt and quench of 2 cells with the learned potential PET-MAD, 64 runs (164 atoms): 3,923 to 6,856 s each on 4 vCPUs (AMD EPYC).", "r²SCAN relaxation in VASP, 127 runs (164 atoms): 1,276 to 7,498 s each on 16 vCPUs (AMD EPYC, Intel Xeon).", "HSE06 single point in VASP, 4 runs (164 atoms): 1,474 to 2,266 s each on 16 vCPUs (AMD EPYC)."]}